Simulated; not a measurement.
{"property": "formation energy and charge levels of a defect in a 2D semiconductor or insulator", "host": "monolayer WS₂ (2H)", "formula": "WS2", "defect": "B on a site of S", "symbol": "B_S", "series": ["Atoms on a site of S, in monolayer WS₂, with what is put in changing", "Monolayers with B on the site of an anion, with the host changing", "B_S in monolayer WS₂, with the biaxial strain changing"], "method": "Plane-wave PAW DFT in our DFT code, on a free-standing monolayer that repeats only in its plane, with no symmetry and no vibrations. r²SCAN+rVV10 made 69 rough relaxations in a cell of 48 sites at one k-point, from different sites, remade bonds, random moves and net spins, and from the lowest neutral shapes among 120 relaxations in the learned potential PET-MAD and in another. r²SCAN+rVV10 relaxed the lowest few at each charge in the main cell of 108 sites at Γ, and HSE06, which has no dispersion here, relaxed the lowest few of those, and each charge's shape at the next. r²SCAN+rVV10 also tried HSE06's lowest. rev-vdW-DF2 relaxed only r²SCAN+rVV10's lowest, or failing that HSE06's. Each of these three functionals has its own lattice, which is held. Forces were brought under 0.025 eV/Å. The charges from −2 to +2 were tried. The screened hybrid is a single point on HSE06's structure. It is r²SCAN with a share of exact exchange that follows the sheet's calculated screening, from 7% at short range to 100% at long range. Spin–orbit coupling is only in the values that name it, which are single points with any moment along the normal. Each listed charge's lowest state in the main cell was tested by our DFT code's search for lower electronic states. A charged cell is corrected to a lone defect by our own form of the dielectric-slab correction (after Komsa and others, Phys. Rev. X 4, 031044), with r²SCAN+rVV10's static polarisabilities and the far atoms' potentials. The large cell has 243 sites.", "lab_check_and_known_error": "This kind missed its lab check for levels, sites and ionisation energies, and passed it for the type of doping. The levels were measured by tunnelling in Mo and W dichalcogenides on substrates, while these sheets are free, and are themselves uncertain by 0.1 to 0.35 eV. With spin–orbit shifts added, HSE06's one-electron levels missed 21 measured depths by 0.30 eV on average (14% of the gap, against a mark of 10%), mostly by being shallower, and ordered 87% of clearly different pairs rightly. Its charge transition levels missed 12 by 0.29 eV (15%), the screened hybrid's by 0.27 (14%), and both ordered only 55% rightly. HSE06 had the measured type of doping in 24 of 26 cases, and the site, shape or spin in 10 of 14, some of them measured on thicker crystals, and two hosts' ionisation energies missed by 3% on average. Before doubtful measurements were set aside those were 25 of 29, 10 of 15 and, for three hosts, 6%. No formation energy was checked against a measurement. In r²SCAN+rVV10, and mostly in Mo and W dichalcogenides, a cell about twice as large moved formation energies and levels by 0.02 eV on average (under 1% of the mean energy or gap), though a shallow carrier's can move by 0.2. In that functional VASP repeated 49 formation energies to 0.02 eV on average (0.7% of their mean size), and 99 levels to under 0.01 eV (0.3% of the gap). In 59 cases from across this kind, a search with three times the starts found an HSE06 state that was over 0.1 eV lower (4% of a typical gap) at 10 of 195 charges, by up to 0.85 eV, though at none in a Mo or W dichalcogenide.", "definitions": "A defect counts as named while its guests stay near their sites and no other atom leaves its own by most of a bond. Other defects of the same atoms, such as swaps, weren't searched in full. Charge transition levels are thermodynamic, between the lowest shapes and spins found at each charge, and include the weakly screened energy of charging a sheet in vacuum. Of the band gaps, only the screened hybrid's and G₀W₀'s have that energy too, so a level just beyond another method's edge (a negative depth) can be inside a free sheet's gap. The screened hybrid's depths can be a few tenths of an eV too large, as its gap is mostly wider than G₀W₀'s and lacks spin–orbit coupling. A substrate or a dielectric would narrow the gap, and make donors and acceptors shallower. A carrier spreads over the cell if its mean weight on the outer half of the atoms is over 60% of that on all. A charge that is only such a carrier isn't counted, and a method that doesn't hold a charge has no value for its levels. A defect that is positive at mid-gap acts as a donor, and one that is negative as an acceptor, while a neutral one may still be a deep trap. There two charges are given where a level lies within 0.1 eV, and a neutral defect's spread carrier counts as given up. The screening length is 2π times the in-plane polarisability. One-electron levels are Kohn–Sham eigenvalues above that method's valence band, aligned by the far atoms with no charge correction. They're among the ten bands on either side of the last filled one, less those that spread over the cell. Without spin or spin–orbit coupling each holds two electrons. HSE06's solid reservoirs have r²SCAN+rVV10's cells, which are scaled to its own minimum unless they hold layers, chains or molecules. In a limit that is rich in one of the host's elements, the monolayer sets the other's, and no further compound is considered. A method in which the monolayer is unstable against its elements has no such limits. Heights count from the bent sheet, and nearest atoms are in Å from the defect's middle, with z along the normal. Moments are Hirshfeld's. A small v is a vacancy.", "notes": ["At the charge +2, r²SCAN+rVV10 didn't hold a further hole at the defect.", "In r²SCAN+rVV10 the level to the charge -2 lies well inside the conduction band, and isn't listed."], "host_values": {"lattice_constants_Å": {"HSE06": [3.159], "r²SCAN+rVV10": [3.17], "rev-vdW-DF2": [3.173]}, "bonds_in_HSE06_Å": {"W–S": [2.4]}, "band_gap_eV": {"HSE06": 2.36, "screened hybrid": 2.93, "r²SCAN+rVV10": 1.97, "rev-vdW-DF2": 1.86, "r²SCAN+rVV10 with spin–orbit coupling": 1.71, "G₀W₀ from r²SCAN, on HSE06's structure": 2.7}, "valence_band_from_the_vacuum_eV": {"HSE06": -6.11, "screened hybrid": -6.43, "r²SCAN+rVV10": -5.95, "rev-vdW-DF2": -5.93, "r²SCAN+rVV10 with spin–orbit coupling": -5.72}, "static_screening_length_in_r²SCAN+rVV10_Å": 37.7, "formation_energy_eV_per_formula_unit": {"HSE06": -2.74, "r²SCAN+rVV10": -2.55, "rev-vdW-DF2": -2.49}}, "formation_energy_when_neutral_eV": {"from α-B and α-S": {"HSE06": 4.29, "r²SCAN+rVV10": 4.22, "rev-vdW-DF2": 4.09, "r²SCAN+rVV10 in the large cell": 4.23}, "on the two limits": "They are lower bounds, since a guest's own compounds with the host's elements may form first, which can raise them by several eV.", "W-rich, with B from α-B": {"HSE06": 2.92, "r²SCAN+rVV10": 2.94, "rev-vdW-DF2": 2.85}, "S-rich, with B from α-B": {"HSE06": 4.29, "r²SCAN+rVV10": 4.22, "rev-vdW-DF2": 4.09}}, "charge_with_the_Fermi_level_at_mid_gap": {"HSE06": "-1", "screened hybrid": "-1", "r²SCAN+rVV10": "-1", "rev-vdW-DF2": "-1"}, "charges_stable_within_the_gap": {"HSE06": [0, -1], "screened hybrid": [1, 0, -1]}, "charge_transition_levels": [{"transition": "(+1/0)", "from_the_vacuum_eV": {"HSE06": -6.23, "screened hybrid": -6.23, "r²SCAN+rVV10": -6.16, "rev-vdW-DF2": -6.14, "r²SCAN+rVV10 with spin–orbit coupling": -6.05, "r²SCAN+rVV10 in the large cell": -6.17}, "above_the_valence_band_eV": {"HSE06": -0.12, "screened hybrid": 0.2, "r²SCAN+rVV10": -0.2, "rev-vdW-DF2": -0.21, "r²SCAN+rVV10 with spin–orbit coupling": -0.33, "r²SCAN+rVV10 in the large cell": -0.22}, "below_the_conduction_band_eV": {"HSE06": 2.48, "screened hybrid": 2.73, "r²SCAN+rVV10": 2.18, "rev-vdW-DF2": 2.07, "r²SCAN+rVV10 with spin–orbit coupling": 2.04, "r²SCAN+rVV10 in the large cell": 2.19}}, {"transition": "(0/-1)", "from_the_vacuum_eV": {"HSE06": -5.26, "screened hybrid": -5.25, "r²SCAN+rVV10": -5.21, "rev-vdW-DF2": -5.25, "r²SCAN+rVV10 with spin–orbit coupling": -5.16, "r²SCAN+rVV10 in the large cell": -5.23}, "above_the_valence_band_eV": {"HSE06": 0.85, "screened hybrid": 1.18, "r²SCAN+rVV10": 0.74, "rev-vdW-DF2": 0.68, "r²SCAN+rVV10 with spin–orbit coupling": 0.57, "r²SCAN+rVV10 in the large cell": 0.73}, "below_the_conduction_band_eV": {"HSE06": 1.51, "screened hybrid": 1.75, "r²SCAN+rVV10": 1.23, "rev-vdW-DF2": 1.18, "r²SCAN+rVV10 with spin–orbit coupling": 1.15, "r²SCAN+rVV10 in the large cell": 1.25}}], "agreement_of_the_methods": "HSE06, r²SCAN+rVV10 and rev-vdW-DF2 agree on the sign of the formation energy from the elements, and span 0.20 eV, or 5% of the largest. HSE06, screened hybrid, r²SCAN+rVV10 and rev-vdW-DF2 agree on its charge at mid-gap. From the vacuum, the 4 functionals' (+1/0) levels span 0.09 eV, or 4% of HSE06's gap. From the vacuum, the 4 functionals' (0/-1) levels span 0.05 eV, or 2% of HSE06's gap.", "states": [{"charge": 1, "method": "HSE06", "net_spin_μB": 0, "structure": "One B lies 0.68 Å inwards and 0.19 Å sideways from a site of S, with 3 W at 2.05, 2.07 and 2.25 Å.", "Bader_charges_e": ["B -0.41"], "one_electron_levels_in_the_gap_eV": {"HSE06": ["0.52: empty, 60% on W, 30% on S, 10% on B"], "r²SCAN+rVV10 with spin–orbit coupling": ["0.14 (×2): empty"]}, "charge_correction_eV": 0.78, "nearest_atoms": ["B 0.00 0.00 0.84", "W 0.23 -1.82 -0.08", "W -1.46 1.15 -0.07", "W 1.77 1.06 -0.06", "S 0.15 0.11 -1.56", "S -1.39 -2.62 1.52", "S -2.97 0.13 1.52", "S 3.27 0.09 1.52", "S 1.70 2.82 1.52", "S 1.75 -2.65 1.54", "S -1.42 2.87 1.54", "W -3.02 -1.73 -0.01"], "next_states_found": [{"higher_by_eV": {"HSE06": 0.12}, "net_spin_μB": 2, "structure": "One B lies 0.68 Å inwards from a site of S, with 3 W at 2.11 Å."}]}, {"charge": 0, "method": "HSE06", "net_spin_μB": 1, "structure": "One B lies 0.63 Å inwards and 0.10 Å sideways from a site of S, with 3 W at 2.08 (×2) and 2.19 Å.", "largest_moments_μB": ["W 0.32", "W 0.14", "B 0.09", "W 0.08", "W 0.07"], "Bader_charges_e": ["B -0.40"], "one_electron_levels_in_the_gap_eV": {"HSE06": ["0.75: down, empty, 59% on W, 28% on S, 13% on B"], "r²SCAN+rVV10 with spin–orbit coupling": ["0.27: empty"]}, "nearest_atoms": ["B 0.00 0.00 0.89", "W 0.12 -1.84 -0.08", "W -1.53 1.03 -0.08", "W 1.69 0.99 -0.08", "S 0.08 0.05 -1.60", "S -1.47 -2.66 1.51", "S -3.04 0.06 1.51", "S 3.20 0.04 1.51", "S 1.63 2.76 1.51", "S -1.49 2.79 1.53", "S 1.67 -2.68 1.53", "W -3.09 -1.78 -0.03"]}, {"charge": -1, "method": "HSE06", "net_spin_μB": 0, "structure": "One B lies 0.60 Å inwards from a site of S, with 3 W at 2.11 Å.", "Bader_charges_e": ["B -0.38"], "one_electron_levels_in_the_gap_eV": {"HSE06": ["0.26 (×2): filled, 64% on W, 29% on S, 8% on B"], "r²SCAN+rVV10 with spin–orbit coupling": ["0.23 (×2): filled"]}, "charge_correction_eV": 0.78, "nearest_atoms": ["B 0.00 0.00 0.91", "W 0.00 -1.86 -0.09", "W 1.61 0.93 -0.10", "W -1.61 0.93 -0.10", "S 0.00 0.00 -1.63", "S -1.56 2.70 1.51", "S -3.12 0.00 1.51", "S 1.56 -2.70 1.51", "S 3.12 0.00 1.51", "S 1.56 2.71 1.51", "S -1.57 -2.70 1.51"]}], "run_times": ["r²SCAN+rVV10 single point in our DFT code (48 atoms): 13 s on 4 vCPUs (AMD EPYC).", "r²SCAN+rVV10 rough relaxations of the search, up to eight in turn, in our DFT code, 15 runs (48 atoms): 47 to 1,343 s each on 4 vCPUs (AMD EPYC, Intel Xeon).", "relaxations with a learned potential, and not DFT (48 atoms): 6 s on one shared H100.", "relaxations with the learned potential PET-MAD, and not DFT (48 atoms): 103 s on 16 vCPUs (AMD EPYC).", "r²SCAN+rVV10 single point in our DFT code, 5 runs (108 atoms): 21 to 55 s each on 16 vCPUs (AMD EPYC, Intel Xeon).", "r²SCAN+rVV10 relaxation in our DFT code, 8 runs (108 atoms): 36 to 116 s each on 16 vCPUs (AMD EPYC).", "HSE06 single point in our DFT code (108 atoms): 15 s on one H200.", "HSE06 relaxation in our DFT code, 4 runs (108 atoms): 111 to 256 s each on 16 vCPUs (AMD EPYC).", "HSE06 search for a lower electronic state in our DFT code, 3 runs (108 atoms): 30 to 43 s each on one H200.", "r²SCAN+rVV10 search for a lower electronic state in our DFT code, 3 runs (108 atoms): 219 to 329 s each on 16 vCPUs (AMD EPYC).", "screened hybrid single point in our DFT code (108 atoms): 20 s on one H200.", "screened hybrid single point with a search for a lower electronic state in our DFT code, 2 runs (108 atoms): 30 to 36 s each on one H200.", "rev-vdW-DF2 single point in our DFT code (108 atoms): 19 s on 16 vCPUs (AMD EPYC).", "rev-vdW-DF2 relaxation with a search for a lower electronic state in our DFT code, 3 runs (108 atoms): 55 to 198 s each on 16 vCPUs (AMD EPYC).", "r²SCAN+rVV10 spin–orbit single point in our DFT code (108 atoms): 9 s on one H200.", "r²SCAN+rVV10 spin–orbit single point with a search for a lower electronic state in our DFT code, 2 runs (108 atoms): 14 to 16 s each on one H200.", "r²SCAN+rVV10 single point in our DFT code (243 atoms): 12 s on one H100.", "r²SCAN+rVV10 relaxation in our DFT code, 3 runs (243 atoms): 17 to 27 s each on one H200.", "screened hybrid single point with a search for a lower electronic state in our DFT code (108 atoms): 74 s on one H100.", "r²SCAN+rVV10 spin–orbit single point with a search for a lower electronic state in our DFT code (108 atoms): 33 s on one H100."]}